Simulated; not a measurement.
{"formula": "CaZrO3", "space_group": "Pnma", "property": "Seebeck coefficient against doping and temperature", "of": {"carriers": "electrons"}, "method": {"name": "Boltzmann equation at a constant relaxation time, on r²SCAN's bands with spin–orbit coupling", "program": "The DFT code and BoltzTraP2 26.3.1", "known_error": "In our only tests with gaps over 1 eV in r²SCAN, on three oxides and TiCoSb, whose gaps reach 2.2 eV, it fell short of all 14 measured coefficients, typically by a third. Our checks add no k-points between the lines that a note describes, so a value can occasionally be off by several times what they show, above all where many bands cross near an edge, as in a supercell."}, "notes": ["Each mass is that of one parabolic band with as many electrons and the same conductivity or Seebeck coefficient.", "The values without an axis are for grains of all orientations side by side.", "While one sign of carrier conducts, the coefficient depends on how the relaxation time changes with energy, and not on its length. The second set of values has scattering in proportion to the density of states, which in doped crystals missed measurements by more, nearly always falling short, and sometimes had the wrong sign.", "Doping only moves the Fermi level in the static crystal's bands, which is crude at 10²¹ per cm³. Phonon drag and polarons are left out, and whether the crystal can be so doped or so heated isn't calculated.", "The remaining notes are on the crystal's structure and ground state.", "The gap in r²SCAN is typically 20 to 30% too narrow, by our tests."], "caution": "The crystal's structure or ground state is in some doubt; see the notes after the results.", "values": {"net_doping_per_cm3": [1e+18, 1e+19, 1e+20, 1e+21], "seebeck_coefficient_microvolt_per_K": {"300 K": [-494, -301, -144, -86], "600 K": [-651, -455, -274, -143], "900 K": [-741, -544, -351, -182]}, "seebeck_coefficient_with_scattering_by_density_of_states_microvolt_per_K": {"300 K": [-425, -231, -68, -26], "600 K": [-531, -334, -152, -62], "900 K": [-613, -415, -227, -100]}, "seebeck_coefficient_by_axis_microvolt_per_K": {"a": {"300 K": [-486, -292, -138, -95], "600 K": [-654, -458, -281, -154], "900 K": [-752, -554, -362, -192]}, "b": {"300 K": [-501, -307, -146, -75], "600 K": [-643, -446, -263, -128], "900 K": [-725, -527, -335, -166]}, "c": {"300 K": [-494, -301, -147, -90], "600 K": [-660, -463, -283, -149], "900 K": [-750, -553, -360, -188]}}, "conductivity_over_relaxation_time_1e18_per_ohm_m_s": {"300 K": [0.028, 0.28, 2.6, 23], "600 K": [0.025, 0.25, 2.4, 23], "900 K": [0.023, 0.23, 2.3, 22]}, "conductivity_over_relaxation_time_by_axis_1e18_per_ohm_m_s": {"a": {"300 K": [0.028, 0.28, 2.4, 23], "600 K": [0.024, 0.24, 2.3, 23], "900 K": [0.023, 0.23, 2.3, 23]}, "b": {"300 K": [0.034, 0.34, 3.3, 27], "600 K": [0.03, 0.3, 2.9, 25], "900 K": [0.027, 0.27, 2.6, 23]}, "c": {"300 K": [0.022, 0.22, 2.0, 20], "600 K": [0.02, 0.2, 2.0, 20], "900 K": [0.02, 0.2, 2.0, 20]}}, "fermi_level_above_the_conduction_band_bottom_eV": {"300 K": [-0.08, -0.02, 0.07, 0.22], "600 K": [-0.23, -0.11, 0.02, 0.2], "900 K": [-0.42, -0.24, -0.06, 0.16]}, "conductivity_mass_in_electron_masses": {"300 K": [1.0, 1.0, 1.1, 1.2], "600 K": [1.1, 1.1, 1.2, 1.2], "900 K": [1.2, 1.2, 1.2, 1.3]}, "seebeck_mass_in_electron_masses": {"300 K": [1.0, 1.0, 1.2, 3.0], "600 K": [1.7, 1.7, 1.9, 2.9], "900 K": [2.3, 2.3, 2.4, 2.7]}, "highest_power_factor_over_relaxation_time_1e10_W_per_m_K2_s": {"300 K": 17, "600 K": 47, "900 K": 73}, "doping_at_that_power_factor_per_cm3": {"300 K": 1e+21, "600 K": 1e+21, "900 K": 1e+21}, "seebeck_coefficient_at_that_power_factor_microvolt_per_K": {"300 K": -86, "600 K": -143, "900 K": -182}, "with_a_coefficient_of_at_least_100_microvolt_per_K": {"highest_power_factor_over_relaxation_time_1e10_W_per_m_K2_s": {"300 K": 13}, "doping_at_that_power_factor_per_cm3": {"300 K": 5e+20}, "seebeck_coefficient_at_that_power_factor_microvolt_per_K": {"300 K": -100}}, "gap_of_these_bands_eV": 4.57}, "structure": {"cell": {"a": 5.77, "b": 8.013, "c": 5.579}, "sites": [["Ca", "4c", 0.0516, 0.25, 0.4861], ["Zr", "4a", 0, 0, 0], ["O", "4c", 0.4583, 0.25, 0.6079], ["O", "8d", 0.2002, 0.5573, 0.6976]], "relaxed_in": "r²SCAN", "starting_structure": "a measured one from the Crystallography Open Database"}, "ground_state": {"method": "r²SCAN", "program": "dft", "energy_above_hull_meV_per_atom": 0, "magnetic_order": "none"}, "notes_on_the_results": {"notes": ["The bands have a gap of 4.57 eV, against a gap of 4.58 eV without spin–orbit coupling.", "Within 0.3 eV of their bottom, the conduction bands have minima at Γ (one valley), at Γ (one valley, 0.13 eV higher), at Γ (one valley, 0.19 eV higher) and at the zone-boundary point k = (0.5, 0, 0.5) (one valley, 0.26 eV higher). Here k is in the reciprocal axes of the conventional cell. Valleys with a barrier of under 15 meV between them count as one. Where two bands cross, the interpolation can make the crossing look like a valley.", "The sums count the calculated bands' states within 1.2 eV of the band edges, with BoltzTraP2's limit on the Fermi function's argument (fd._FD_XMAX) set to 60. For the second set, our script finds the mean squared velocity at each energy in bins of 0.005 meV, on up to eight randomly shifted k-meshes.", "BoltzTraP2 interpolated the bands from 424 k-points that symmetry leaves distinct, and misses further points near the edges by about 2 meV. The crystal's lattice planes lie up to 8.0 Å apart, so each k-point near a band edge was put on a line of 12 across the zone, at right angles to those planes. As a check, the sums were repeated with lines of half as many, and with a Fourier series that is smoother from one line to the next, each time with other random shifts. That changes the given tables of Seebeck coefficients and conductivities by 1% or less, with a coefficient's size taken as at least 86 μV/K and at most 500.", "The highest power factor is sought among the dopings of 10¹⁷ to 10²¹ per cm³ that give the coefficient the carriers' own sign, and leave the Fermi level within 0.5 eV of the gap. At 300, 600 and 900 K it is still rising at one of those limits. At 300 K its coefficient is under 100 μV/K in size, so the carriers' own conduction of heat would leave a poor thermoelectric.", "The remaining notes are on the crystal's structure and ground state.", "Learned potentials relaxed some other structures of this formula and put them higher, and DFT didn't calculate them, so one may still be lower."]}, "run_times": {"this_property": ["r²SCAN+SOC single point with band energies, 5 runs (20 atoms, 36 k-points): from 23 s (bands at 9 k-points) to 8.7 min (bands at 148 k-points) on 16 vCPUs, summing to 21 min.", "BoltzTraP2, band interpolation and Boltzmann transport, 3 runs (20 atoms, 22 bands): from 76 s (236 irreducible k-points) to 87 s (424 irreducible k-points) on 4 vCPUs (AMD EPYC), summing to 4.0 min.", "BoltzTraP2, band interpolation and search for valleys (20 atoms, 22 bands, 133 irreducible k-points): 3 s on 4 vCPUs (Intel Xeon).", "Together these used 5.8 vCPU-hours."]}}